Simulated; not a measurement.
{"formula": "HfTi2Ni3PdAs4", "space_group": "Pm", "property": "orbital make-up of the electronic states", "method": {"name": "r²SCAN, with Löwdin's projections of the states", "program": "our DFT code", "known_error": "In our tests on 61 crystals, our DFT code and VASP agreed within 0.05 eV on a centre and 1 point on a share nine times in ten, but another choice of orbitals often changes a share by 10 to 60% of itself, and typically moves a centre by 0.1 eV, or by 0.3 for an early metal's d and 0.7 for a metal's p."}, "notes": ["Our DFT code projects the states on free atoms' orbitals, made orthogonal by Löwdin's method, and our own script averages over energy, so counts and shares are approximate.", "A shell's centre is the mean energy of the middle 80% of its filled states, over all its element's atoms, and its marks are the means around their 10% and 90% points. Its count includes its share of the bonds, so a formally empty shell has one too.", "Energies are from the Fermi level, and states are counted down to −12 eV, or −17 for Hf 5d, Ti 3d, As 4s and As 4p. A shell may have gaps between its marks, so its centre is a mean and needn't be a level. Weight in a distant band can pull a mark far out, and the centre too.", "Densities of states are of both spins, and are converged to about 5%, except beside narrow peaks and in dips. Those at the Fermi level are averaged over about 0.1 eV, so beside a steep edge they take in its tail.", "The rest of the states lies in shells that aren't named, such as most elements' outer s, or in no orbital, as between the atoms. Most metals' empty p shells aren't projected on, so their neighbours' counts and shares take in part of that weight.", "These states are calculated without spin–orbit coupling, which would split Hf 5d."], "structure": {"cell": {"a": 6.222, "b": 3.739, "c": 7.304, "beta": 90.93}, "sites": [["Hf", "1a", 0, 0, 0], ["Ti", "1b", 0.0705, 0.5, 0.3685], ["Ti", "1b", 0.5667, 0.5, 0.4953], ["Ni", "1a", 0.3992, 0, 0.2407], ["Ni", "1a", 0.8906, 0, 0.6249], ["Ni", "1b", 0.6876, 0.5, 0.1239], ["Pd", "1b", 0.1672, 0.5, 0.7464], ["As", "1a", 0.2903, 0, 0.5475], ["As", "1a", 0.7772, 0, 0.3154], ["As", "1b", 0.3087, 0.5, 0.0705], ["As", "1b", 0.7507, 0.5, 0.8025]], "relaxed_in": "r²SCAN", "starting_structure": "a calculated one from the Open Quantum Materials Database"}, "values": {"filled_shells": {"Hf 5d": {"electrons_per_atom": 3.1, "centre_eV": -3.36, "lower_mark_eV": null, "upper_mark_eV": -0.9}, "Ti 3d": {"electrons_per_atom": 3.0, "centre_eV": -2.37, "lower_mark_eV": -6.4, "upper_mark_eV": -0.6}, "Ni 3d": {"electrons_per_atom": 8.9, "centre_eV": -2.3, "lower_mark_eV": -4.2, "upper_mark_eV": -1.0}, "Pd 4d": {"electrons_per_atom": 9.1, "centre_eV": -3.95, "lower_mark_eV": -5.8, "upper_mark_eV": -1.8}, "As 4s": {"electrons_per_atom": 1.6, "centre_eV": -12.33, "lower_mark_eV": -13.3, "upper_mark_eV": -8.2}, "As 4p": {"electrons_per_atom": 3.8, "centre_eV": -4.5, "lower_mark_eV": -6.6, "upper_mark_eV": -1.5}}, "states_at_the_fermi_level_per_eV_per_atom": 0.17, "mean_states_per_eV_per_atom_in_ranges_from_the_fermi_level": {"−1.5 to 0 eV": 0.64, "−0.3 to 0 eV": 0.14, "0 to 0.3 eV": 0.54, "0 to 1.5 eV": 0.68}, "shares_at_the_fermi_level_percent": {"Ti 3d": 41, "Ni 3d": 27, "As 4p": 13, "Hf 5d": 10, "Pd 4d": 4, "As 4s": 1, "the rest": 4}, "states_at_the_fermi_level_per_eV_per_atom_of_its_element": {"Hf 5d": 0.2, "Ti 3d": 0.39, "Ni 3d": 0.17, "Pd 4d": 0.071, "As 4s": 0.004, "As 4p": 0.063}}, "ground_state": {"method": "r²SCAN", "program": "our DFT code", "energy_above_hull_meV_per_atom": 15, "magnetic_order": "none"}, "notes_on_the_results": {"notes": ["Part of Hf 5d lies far down, among the s bands, which pull its lower mark down to −8.7 eV, so that isn't given as a value.", "Within 1.5 eV of the Fermi level the density of states, per eV and atom and averaged over about 0.1 eV, is highest (0.97) at +1.35 eV. Within 1.5 eV of the Fermi level it is lowest (0.13) at −0.10 eV."]}, "run_times": {"this_property": ["Our DFT code, r²SCAN single point with density of states (11 atoms, 300 k-points, 1,782-point k-mesh for the density of states): 1.8 min on 16 vCPUs (AMD EPYC)."]}}